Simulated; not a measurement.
{"formula": "BaMg4Sn2", "space_group": "P4_2/mnm", "property": "orbital make-up of the electronic states", "method": {"name": "r²SCAN, with Löwdin's projections of the states", "program": "our DFT code", "known_error": "In our tests on 61 crystals, our DFT code and VASP agreed within 0.05 eV on a centre and 1 point on a share nine times in ten, but another choice of orbitals often changes a share by 10 to 60% of itself, and typically moves a centre by 0.1 eV, or by 0.3 for an early metal's d and 0.7 for a metal's p."}, "notes": ["Our DFT code projects the states on free atoms' orbitals, made orthogonal by Löwdin's method, and our own script averages over energy, so counts and shares are approximate.", "A shell's centre is the mean energy of the middle 80% of its filled states, over all its element's atoms, and its marks are the means around their 10% and 90% points. Its count includes its share of the bonds, so a formally empty shell has one too.", "Energies are from the Fermi level, and states are counted down to −17 eV. A shell may have gaps between its marks, so its centre is a mean and needn't be a level. Weight in a distant band can pull a mark far out, and the centre too.", "Densities of states are of both spins, and are converged to about 5%, except beside narrow peaks and in dips. Those at the Fermi level are averaged over about 0.1 eV, so beside a steep edge they take in its tail.", "The empty d shell of Ba is projected on for the shares, and not for the counts.", "The d shell of Ba is wide enough to take in part of the neighbours' states, so its weight at the Fermi level can be too high.", "These states are calculated without spin–orbit coupling, which would split Ba 5p and Sn 5p."], "caution": "Some of these results are doubtful; see the notes after them.", "values": {"filled_shells": {"Ba 5p": {"electrons_per_atom": 6.0, "centre_eV": -13.86, "lower_mark_eV": -13.9, "upper_mark_eV": -13.7}, "Sn 5s": {"electrons_per_atom": 1.7, "centre_eV": -7.4, "lower_mark_eV": -8.2, "upper_mark_eV": -3.8}, "Sn 5p": {"electrons_per_atom": 4.4, "centre_eV": -2.12, "lower_mark_eV": -4.2, "upper_mark_eV": -0.7}}, "states_at_the_fermi_level_per_eV_per_atom": 0.4, "mean_states_per_eV_per_atom_in_ranges_from_the_fermi_level": {"−1.5 to 0 eV": 0.48, "−0.3 to 0 eV": 0.3, "0 to 0.3 eV": 0.34, "0 to 1.5 eV": 0.38}, "shares_at_the_fermi_level_percent": {"Ba 5d": 26, "Sn 5p": 24, "Sn 5s": 2, "the rest": 47}, "states_at_the_fermi_level_per_eV_per_atom_of_its_element": {"Ba 5d": 0.73, "Sn 5s": 0.03, "Sn 5p": 0.34}}, "structure": {"cell": {"a": 9.095, "c": 4.668}, "sites": [["Ba", "2a", 0, 0, 0], ["Mg", "8i", 0.158, 0.5866, 0], ["Sn", "4f", 0.2832, 0.2832, 0]], "relaxed_in": "r²SCAN", "starting_structure": "a calculated one from the Alexandria database"}, "ground_state": {"method": "r²SCAN", "program": "our DFT code", "energy_above_hull_meV_per_atom": 19, "magnetic_order": "none"}, "notes_on_the_results": {"notes": ["Within 1.5 eV of the Fermi level the density of states, per eV and atom and averaged over about 0.1 eV, is highest (0.72) at −1.25 eV. It stays above half of that from −1.83 to −0.53 eV, which reaches beyond those 1.5 eV. Within 1.5 eV of the Fermi level it is lowest (0.23) at +0.45 eV.", "The rest of the states lies in shells that aren't named, such as most elements' outer s, or in no orbital, as between the atoms. At the Fermi level it is so large that the named shells are a poor description. Most metals' empty p shells aren't projected on, so their neighbours' counts and shares take in part of that weight."]}, "run_times": {"this_property": ["Our DFT code, r²SCAN single point with density of states, 2 runs (14 atoms, 128 k-points, 896-point k-mesh for the density of states): 30 to 33 s each on 16 vCPUs (AMD EPYC).", "Of these, the runs added for the analysis of the shells (methods run: r²SCAN) used 8.8 vCPU-minutes.", "Of these, the runs added for the analysis of the Fermi level (methods run: r²SCAN) used 8.0 vCPU-minutes.", "A calculation may also rest on runs that weren't added for it."]}}